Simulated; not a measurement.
{"formula": "Ag3RuF8", "space_group": "C222", "property": "relaxed structure and formation energy", "method": {"name": "r²SCAN", "program": "dft", "known_error": "On oxides and halides in our tests, it missed measured formation enthalpies by 0.07 eV per atom and volumes by 1% on average. Its competing phases and elements may have used any of our builds. Put on one zero, their energies agreed within 0.13 meV per atom in nine of ten, but about one magnetic run in fifty ended in another state."}, "notes": ["A learned potential took the relaxation's first steps, and DFT finished it. No distortion of lower symmetry was looked for, except any that an order of spins or orbitals brings, so the crystal may be unstable against one.", "The hull is built from a list of measured and predicted phases of these elements, in the same method. Most of those were relaxed by a learned potential and then loosely by DFT, which in a few left the potential's cell as it was.", "In our tests the cohesive energies of 22 transition metals missed by 0.4 eV per atom on average, and a compound carries its elements' errors in proportion.", "A label such as Ag1 counts that element's sites, in the structure's order.", "The formation energy is relative to fcc Ag, hcp Ru and F₂ molecules.", "Our list of phases has no other structure of this formula, so none was compared.", "Without a U, r²SCAN can turn an insulating oxide or halide with moments into a metal.", "The calculation leaves out spin–orbit coupling, which is strong on Ru, and can change or remove the moments, and with them the order and any gap.", "r²SCAN can give a metal moments that are too large, or that the real one lacks, and can choose the wrong order."], "caution": "Some of these results are doubtful; see the notes after them.", "values": {"formation_energy_eV_per_atom": -1.539, "energy_above_hull_meV_per_atom": 80, "cohesive_energy_eV_per_atom": 3.37, "band_gap_eV": 0.0, "states_at_fermi_level_per_eV_per_atom": 0.14, "unenhanced_sommerfeld_coefficient_mJ_per_K2_per_mol_of_atoms": 0.32, "density_g_per_cm3": 4.42, "volume_Å3_per_atom": 18.07, "magnetic_order": "antiferromagnetic", "kind_of_order_is_decided_in_this_method": true, "net_moment_μB_per_formula_unit": 0.0, "dimensions_of_bonding": 3, "is_polar": false, "nearest_neighbours_Å": {"Ru–F": 1.9, "Ag–F": 2.11}, "neighbours": {"Ag1": "6 F (2 at 2.11 and 4 at 2.54 Å, the nearest two 180° apart)", "Ag2": "6 F (2 at 2.27, 2 at 2.49 and 2 at 2.69 Å)", "Ru": "6 F at 1.90 Å [RuF₆ octahedron, angles 87 to 93°]", "F1": "3 Ag (1 at 2.11 and 2 at 2.27 Å)", "F2": "1 Ru at 1.90 Å and 2 Ag at 2.49 Å", "F3": "1 Ru at 1.90 Å and 2 Ag at 2.54 and 2.69 Å"}, "shortest_distances_of_other_pairs_Å": {"Ag–Ag": 3.48, "Ag–Ru": 3.55}, "lowest_mixture_of_other_formulas": [{"formula": "AgRuF6", "space_group": "R-3", "share_of_atoms": 0.667, "formation_energy_eV_per_atom": -1.849, "structure_is_from": "Alexandria"}, {"formula": "AgF", "space_group": "P6_3/mmc", "share_of_atoms": 0.333, "formation_energy_eV_per_atom": -1.159, "structure_is_from": "our own calculations"}], "energy_above_that_mixture_meV_per_atom": 80}, "structure": {"cell": {"a": 5.62, "b": 10.863, "c": 7.105}, "sites": [["Ag", "2a", 0, 0, 0], ["Ag", "4k", 0.25, 0.25, 0.7648], ["Ru", "2d", 0, 0, 0.5], ["F", "4g", 0, 0.1938, 0], ["F", "4h", 0, 0.1752, 0.5], ["F", "8l", 0.2317, 0.0069, 0.6939]], "relaxed_in": "r²SCAN", "before_relaxation": {"source": "a calculated one from the Alexandria database", "space_group": "C222", "cell": {"a": 5.687, "b": 11.16, "c": 7.193}, "sites": [["Ag", "2a", 0, 0, 0], ["Ag", "4k", 0.25, 0.25, 0.7655], ["Ru", "2d", 0, 0, 0.5], ["F", "4g", 0, 0.193, 0], ["F", "4h", 0, 0.1742, 0.5], ["F", "8l", 0.233, 0.0077, 0.6943]]}}, "notes_on_the_results": {"notes": ["The states at the Fermi level are averaged over about 0.1 eV. Its bands overlap so little that this average may be what gives it most of them, so they and the Sommerfeld coefficient are only rough.", "In a separate calculation of its elastic constants at 0 K, a strain lowered the structure's energy, so it came out mechanically unstable. These values are for it undistorted.", "Through its 6 F, Ag1 shares edges with 4 Ag and 2 Ru. Through its 6 F, Ag2 shares edges with 2 Ag and 2 Ru, and corners with 4 Ag (Ag–F–Ag 142 to 149°). Through its 6 F, Ru shares edges with 6 Ag.", "The AgF in the mixture lies 20 meV per atom below a measured form, which is in space group Fm-3m (COD 9008598).", "Any gap is under 0.05 eV, as the valence and conduction bands touch or nearly do. They are at most 0.04 eV apart."]}, "run_times": {"relaxation_and_ground_state": ["The learned potential PET-MAD, first guess at the structure, which DFT may not use (12 atoms): 12 s on 4 vCPUs (Intel Xeon).", "r²SCAN single point, 8 runs (12 atoms): from 17 s (144 k-points, light settings) to 39 s (180 k-points, spin-polarised, light settings) on 4 vCPUs (AMD EPYC), summing to 3.9 min.", "r²SCAN single point, 8 runs (spin-polarised, light settings): from 12 s (12 atoms, 144 k-points) to 38 s (24 atoms, 72 k-points) on 16 vCPUs (AMD EPYC), summing to 3.3 min.", "r²SCAN relaxation, 4 runs (spin-polarised): from 43 s (12 atoms, 480 k-points, 2 steps) to 2.0 min (24 atoms, 240 k-points, 4 steps) on 16 vCPUs (AMD EPYC), summing to 4.3 min.", "r²SCAN single point with band energies, 2 runs (24 atoms, 240 k-points, spin-polarised): 1.9 min (bands at 46 k-points) and 2.1 min (bands at 130 k-points) on 16 vCPUs (AMD EPYC).", "Together these used 3.4 vCPU-hours."]}}